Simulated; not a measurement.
{"material": "amorphous ErPrO₃ on AlGaAs₂", "family": "amorphous insulators on silicon, germanium and other cubic channels", "design": {"channel": "AlGaAs2", "host": "Pr", "guest": "Er", "share": 0.5, "nitrogen": 0}, "what": "one periodic stack of amorphous ErPrO₃ and AlGaAs₂(001), with two interfaces", "formula": "Al24Er24Ga24Pr24As40O84", "method": "A stack is periodic, with two abrupt interfaces on AlGaAs₂(001), and has no native oxide, interlayer, hydrogen or fixed charge. Both of the channel's faces end in Al and Ga. The insulator has just enough extra anions to take the electrons of the faces' cut bonds. The channel is an unstrained, ordered cell of eight atoms, and not a random alloy. The insulator was melted and quenched between the faces by the learned potential PET-MAD, with every mass set to 25 u, under restraints that keep the channel whole, its back bonds free of anions, the anions apart and the film unpolarised. Then r²SCAN relaxed it for up to about eight steps at one k-point, with the channel's inner planes held, and lined up the two sides by the potentials at their atoms. The insulator's edges are medians over 6 cells of the glass alone, which PET-MAD quenched and r²SCAN relaxed. They are from PBE0 with 1/ε∞ of exact exchange, in one snapshot of PET-MAD's zero-point and 300 K vibrations. The channel's edges are HSE06's at r²SCAN's lattice, with the valence edge raised as spin–orbit coupling raises r²SCAN's. The code is our DFT code, but for the channel's lattice and spin–orbit shift and the glass's ε∞, which are VASP's.", "check_against_measurements": {"summary": "This method failed its check, against internal photoemission from one group on 12 channels and photoemission from seven groups on silicon. Between channels, a change in the insulator's conduction edge over the channel's valence edge was 0.68 eV off (root mean square), where 0.5 was allowed and predicting no change gives 0.70. A change of insulator was 0.69 eV off for electrons, against 0.64, and 0.87 for holes, against 0.92. Without silica, both were about twice as far off as predicting no change. Against internal photoemission, the conduction edges of insulators other than silica lay 0.5 eV too low on silicon, on average, and 0.5 eV too high on germanium. Barriers for holes were 0.7 eV too high on average, and Al₂O₃'s and HfO₂'s on silicon 0.9 to 2.3 eV too high. Nine of the alloy channels weren't compared, SiGe among them. The channel's gap, which the barrier for electrons subtracts, is unchecked, as are the density, the permittivity and the bonds.", "properties": {}}, "known_limit": "Where our DFT code holds a lanthanide's 4f shell in the core, it uses pslibrary's PAW files with an added f projector. That projector was set by agreement with VASP, so a repeat in VASP isn't wholly independent.", "caveats": ["The potential feels no long-range field, and it sets where the ions near the interface end up, and so the interface's dipole. Melting eight pairs again in r²SCAN moved their mean barriers by up to 0.7 eV, and the standard errors leave that out.", "A stack has a gap if r²SCAN gives it over 0.3 eV at its one k-point. The others are averaged in, and the mean is unsound if they are the majority.", "The learned potential treated Er as Y. DFT has Er with its 4f shell in the core, so the edges leave out any 4f levels.", "The learned potential treated Pr as La. DFT has Pr with its 4f shell in the core, so the edges leave out any 4f levels.", "By our own rule, a cell is partly crystallised if its cations' strongest Bragg peak is over half a perfect crystal's. Glassy ones have 0.15 to 0.4 of it, and some lie between.", "The hybrid's gaps of these glasses can miss those of real films by about 2 eV either way. Silica's is 9.9 eV against a measured 8.9 (Afanas'ev and Stesmans, 2000)."], "this_stack": {"electron_barrier_ev": 0.73, "hole_barrier_ev": 2.726, "r2scan_gap_at_one_k_point_ev": 1.974}, "mean_of_all_stacks": {"electron_barrier_ev": 1.055, "hole_barrier_ev": 2.4, "percent_with_a_gap": 100.0}, "partly_crystallised": false, "strongest_bragg_peak_of_the_cations": 0.301, "mean_atom_of_the_channel_faces": {"bonds_to_insulator_anions": 2.062, "bonds_to_insulator_cations": 0.062, "bonds_along_the_face": 0.0, "share_with_under_four_bonds": 0.0}, "largest_force_left_ev_angstrom": 0.319, "quench_ps": 13.8, "structure_from_learned_potential": {"lattice_angstrom": [[11.347, 0.0, 0.0], [0.0, 11.347, 0.0], [0.0, 0.0, 33.209]], "sites_fractional": [["Al", 0.9743, 0.9582, 0.4367], ["Ga", 0.2509, 0.2582, 0.4231], ["Al", 0.0155, 0.5496, 0.439], ["Ga", 0.2388, 0.7381, 0.4248], ["Al", 0.5289, 0.0317, 0.431], ["Ga", 0.7382, 0.2411, 0.4214], ["Al", 0.4793, 0.4648, 0.426], ["Ga", 0.7569, 0.7704, 0.4244], ["As", 0.107, 0.385, 0.3914], ["As", 0.3737, 0.1183, 0.3838], ["As", 0.1192, 0.8761, 0.3852], ["As", 0.3803, 0.6218, 0.3867], ["As", 0.6264, 0.3782, 0.3809], ["As", 0.8827, 0.1141, 0.3895], ["As", 0.6206, 0.8867, 0.3855], ["As", 0.875, 0.6266, 0.3863], ["Al", 0.9988, 0.2496, 0.3449], ["Ga", 0.247, 0.997, 0.3414], ["Al", 0.9993, 0.7491, 0.3418], ["Ga", 0.2453, 0.4971, 0.3442], ["Al", 0.4974, 0.2476, 0.341], ["Ga", 0.7531, 0.0033, 0.3422], ["Al", 0.4999, 0.7516, 0.3429], ["Ga", 0.7538, 0.5041, 0.341], ["As", 0.1246, 0.125, 0.299], ["As", 0.3754, 0.375, 0.299], ["As", 0.1246, 0.625, 0.299], ["As", 0.3754, 0.875, 0.299], ["As", 0.6246, 0.125, 0.299], ["As", 0.8754, 0.375, 0.299], ["As", 0.6246, 0.625, 0.299], ["As", 0.8754, 0.875, 0.299], ["Al", 0.0, 0.0, 0.2563], ["Ga", 0.25, 0.25, 0.2563], ["Al", 0.0, 0.5, 0.2563], ["Ga", 0.25, 0.75, 0.2563], ["Al", 0.5, 0.0, 0.2563], ["Ga", 0.75, 0.25, 0.2563], ["Al", 0.5, 0.5, 0.2563], ["Ga", 0.75, 0.75, 0.2563], ["As", 0.1246, 0.375, 0.2136], ["As", 0.3754, 0.125, 0.2136], ["As", 0.1246, 0.875, 0.2136], ["As", 0.3754, 0.625, 0.2136], ["As", 0.6246, 0.375, 0.2136], ["As", 0.8754, 0.125, 0.2136], ["As", 0.6246, 0.875, 0.2136], ["As", 0.8754, 0.625, 0.2136], ["Al", 0.0, 0.25, 0.1708], ["Ga", 0.25, 0.0, 0.1708], ["Al", 0.0, 0.75, 0.1708], ["Ga", 0.25, 0.5, 0.1708], ["Al", 0.5, 0.25, 0.1708], ["Ga", 0.75, 0.0, 0.1708], ["Al", 0.5, 0.75, 0.1708], ["Ga", 0.75, 0.5, 0.1708], ["As", 0.1246, 0.125, 0.1281], ["As", 0.3754, 0.375, 0.1281], ["As", 0.1246, 0.625, 0.1281], ["As", 0.3754, 0.875, 0.1281], ["As", 0.6246, 0.125, 0.1281], ["As", 0.8754, 0.375, 0.1281], ["As", 0.6246, 0.625, 0.1281], ["As", 0.8754, 0.875, 0.1281], ["Al", 0.006, 0.9929, 0.0844], ["Ga", 0.244, 0.256, 0.0866], ["Al", 0.9988, 0.5013, 0.0837], ["Ga", 0.2475, 0.7508, 0.0836], ["Al", 0.5012, 0.0005, 0.0867], ["Ga", 0.7587, 0.2424, 0.0853], ["Al", 0.5058, 0.4967, 0.0865], ["Ga", 0.7581, 0.745, 0.0846], ["As", 0.1232, 0.3746, 0.0382], ["As", 0.375, 0.1319, 0.0484], ["As", 0.1181, 0.8669, 0.0358], ["As", 0.3942, 0.636, 0.0449], ["As", 0.6259, 0.3612, 0.0433], ["As", 0.896, 0.1267, 0.0412], ["As", 0.633, 0.8848, 0.044], ["As", 0.8905, 0.6334, 0.0398], ["Al", 0.0318, 0.2197, 0.9896], ["Ga", 0.2413, 0.0219, 0.0075], ["Al", 0.9992, 0.8161, 0.9699], ["Ga", 0.2858, 0.4898, 0.0092], ["Al", 0.4746, 0.2619, 0.0021], ["Ga", 0.7763, 0.9901, 0.0026], ["Al", 0.5423, 0.7394, 0.0011], ["Ga", 0.7426, 0.5077, 0.0103], ["O", 0.791, 0.4722, 0.9559], ["O", 0.265, 0.8291, 0.8943], ["Er", 0.3541, 0.6919, 0.929], ["O", 0.4981, 0.1286, 0.7885], ["Er", 0.801, 0.6153, 0.5868], ["Er", 0.8057, 0.2842, 0.7581], ["Pr", 0.6288, 0.5063, 0.8485], ["O", 0.2353, 0.9392, 0.7039], ["O", 0.2575, 0.1885, 0.4746], ["O", 0.2651, 0.3996, 0.7973], ["Er", 0.2093, 0.0211, 0.9163], ["Pr", 0.2753, 0.2483, 0.6497], ["O", 0.6976, 0.3083, 0.6357], ["Er", 0.365, 0.8976, 0.8369], ["Pr", 0.1237, 0.3333, 0.7535], ["O", 0.2502, 0.9686, 0.7943], ["Er", 0.3212, 0.0789, 0.7463], ["Pr", 0.3894, 0.3419, 0.9151], ["O", 0.7234, 0.647, 0.7941], ["Er", 0.8681, 0.7165, 0.7525], ["O", 0.1874, 0.3376, 0.9055], ["Pr", 0.3313, 0.5432, 0.6912], ["Pr", 0.0704, 0.4908, 0.9389], ["O", 0.891, 0.4045, 0.7156], ["Pr", 0.7477, 0.1844, 0.5225], ["Pr", 0.1596, 0.8397, 0.613], ["O", 0.4149, 0.574, 0.5653], ["O", 0.1858, 0.6395, 0.649], ["O", 0.1411, 0.0854, 0.6336], ["Er", 0.8548, 0.9488, 0.5923], ["Er", 0.2641, 0.9904, 0.4811], ["O", 0.8122, 0.2, 0.8865], ["O", 0.7188, 0.786, 0.6051], ["O", 0.5954, 0.336, 0.8923], ["O", 0.5447, 0.2289, 0.5381], ["O", 0.9379, 0.5594, 0.484], ["O", 0.6395, 0.2787, 0.7194], ["Pr", 0.4834, 0.3441, 0.7649], ["Er", 0.0085, 0.5452, 0.6824], ["O", 0.2381, 0.5754, 0.9634], ["O", 0.3346, 0.2616, 0.7225], ["O", 0.1285, 0.6458, 0.4501], ["Er", 0.7365, 0.824, 0.6704], ["O", 0.9279, 0.5003, 0.6219], ["Er", 0.6474, 0.0132, 0.7567], ["O", 0.0529, 0.088, 0.8728], ["O", 0.6622, 0.6219, 0.5409], ["O", 0.7286, 0.012, 0.6472], ["O", 0.6527, 0.9663, 0.89], ["O", 0.1399, 0.1189, 0.975], ["O", 0.118, 0.1343, 0.7433], ["O", 0.9808, 0.6856, 0.9396], ["O", 0.6443, 0.6312, 0.9898], ["O", 0.6146, 0.1546, 0.4466], ["O", 0.3798, 0.3543, 0.4362], ["Pr", 0.1105, 0.1288, 0.564], ["Pr", 0.7417, 0.5041, 0.4876], ["Er", 0.7069, 0.812, 0.5204], ["O", 0.5259, 0.8414, 0.805], ["Pr", 0.451, 0.6655, 0.5029], ["O", 0.7121, 0.9939, 0.5447], ["Pr", 0.6968, 0.4751, 0.685], ["O", 0.766, 0.3855, 0.5554], ["Er", 0.8654, 0.3243, 0.6057], ["O", 0.4982, 0.7953, 0.9544], ["O", 0.5186, 0.1996, 0.9566], ["O", 0.6408, 0.5462, 0.6212], ["O", 0.1212, 0.5745, 0.8781], ["O", 0.899, 0.1545, 0.5751], ["O", 0.5193, 0.8179, 0.5432], ["Er", 0.4124, 0.8689, 0.6818], ["O", 0.9511, 0.8773, 0.648], ["O", 0.9572, 0.2836, 0.9493], ["Pr", 0.8682, 0.0056, 0.9065], ["O", 0.0685, 0.9735, 0.4777], ["O", 0.4632, 0.1761, 0.6239], ["O", 0.9858, 0.8822, 0.7513], ["O", 0.5309, 0.4859, 0.4751], ["O", 0.5, 0.0227, 0.7086], ["Er", 0.2899, 0.552, 0.8349], ["O", 0.3749, 0.4341, 0.6347], ["Pr", 0.9637, 0.0387, 0.7964], ["O", 0.3842, 0.3774, 0.9847], ["Pr", 0.7105, 0.8241, 0.8403], ["O", 0.8298, 0.0999, 0.7409], ["O", 0.8626, 0.8634, 0.4554], ["O", 0.7314, 0.0828, 0.9594], ["Pr", 0.2203, 0.5219, 0.5897], ["O", 0.6647, 0.7097, 0.4656], ["O", 0.3966, 0.0483, 0.8852], ["Er", 0.4514, 0.2299, 0.4816], ["O", 0.3027, 0.7998, 0.4721], ["O", 0.0575, 0.9024, 0.9303], ["O", 0.0404, 0.9337, 0.5679], ["O", 0.8487, 0.8655, 0.9705], ["O", 0.9647, 0.2588, 0.8017], ["O", 0.1669, 0.3163, 0.5921], ["Pr", 0.4722, 0.0101, 0.5681], ["O", 0.3683, 0.7252, 0.7281], ["Er", 0.5335, 0.7096, 0.6021], ["Pr", 0.18, 0.79, 0.7552], ["Pr", 0.0259, 0.0213, 0.6916], ["O", 0.2854, 0.022, 0.5453], ["O", 0.2348, 0.7325, 0.8211], ["O", 0.4065, 0.5432, 0.8906], ["Pr", 0.6205, 0.158, 0.848], ["O", 0.1581, 0.6995, 0.5617], ["O", 0.8745, 0.7607, 0.5475], ["O", 0.7059, 0.6658, 0.8864], ["O", 0.3338, 0.9812, 0.9643], ["Er", 0.7351, 0.2784, 0.94], ["O", 0.7892, 0.3077, 0.4688], ["O", 0.9245, 0.8565, 0.8515], ["Pr", 0.0106, 0.2749, 0.8712], ["O", 0.5266, 0.5154, 0.7226], ["O", 0.4569, 0.0265, 0.4779], ["O", 0.6679, 0.334, 0.8059], ["Er", 0.5462, 0.6868, 0.7602], ["O", 0.3867, 0.861, 0.6167], ["O", 0.827, 0.652, 0.6925], ["O", 0.476, 0.5536, 0.806], ["O", 0.0447, 0.6322, 0.7417], ["O", 0.7047, 0.8359, 0.7387], ["O", 0.1609, 0.4191, 0.6906], ["Er", 0.5154, 0.002, 0.9379], ["Pr", 0.0413, 0.7658, 0.51], ["Er", 0.7809, 0.6678, 0.9438], ["O", 0.5572, 0.7482, 0.6692], ["Er", 0.6118, 0.1533, 0.666], ["O", 0.749, 0.0268, 0.8144], ["Pr", 0.5446, 0.3883, 0.5892], ["Er", 0.0819, 0.762, 0.8766]]}, "structure_after_r2scan": {"lattice_angstrom": [[11.347, 0.0, 0.0], [0.0, 11.347, 0.0], [0.0, 0.0, 33.209]], "sites_fractional": [["Al", 0.9786, 0.9525, 0.4362], ["Ga", 0.2559, 0.2586, 0.4228], ["Al", 0.0149, 0.5462, 0.4342], ["Ga", 0.2393, 0.7386, 0.4255], ["Al", 0.5245, 0.0303, 0.4314], ["Ga", 0.7324, 0.2446, 0.4257], ["Al", 0.4815, 0.4641, 0.4278], ["Ga", 0.7531, 0.768, 0.4285], ["As", 0.1118, 0.3837, 0.3902], ["As", 0.3762, 0.1205, 0.3828], ["As", 0.1223, 0.8762, 0.3844], ["As", 0.3798, 0.6199, 0.3872], ["As", 0.6251, 0.3761, 0.3815], ["As", 0.8796, 0.117, 0.3923], ["As", 0.6204, 0.8841, 0.3872], ["As", 0.869, 0.6283, 0.3857], ["Al", 0.9973, 0.2481, 0.3455], ["Ga", 0.2482, 0.9979, 0.3413], ["Al", 0.9981, 0.7491, 0.3422], ["Ga", 0.2474, 0.498, 0.3439], ["Al", 0.4988, 0.2483, 0.3408], ["Ga", 0.7529, 0.0034, 0.3439], ["Al", 0.4996, 0.7506, 0.3437], ["Ga", 0.7521, 0.5026, 0.3414], ["As", 0.1246, 0.125, 0.299], ["As", 0.3754, 0.375, 0.299], ["As", 0.1246, 0.625, 0.299], ["As", 0.3754, 0.875, 0.299], ["As", 0.6246, 0.125, 0.299], ["As", 0.8754, 0.375, 0.299], ["As", 0.6246, 0.625, 0.299], ["As", 0.8754, 0.875, 0.299], ["Al", 0.0, 0.0, 0.2563], ["Ga", 0.25, 0.25, 0.2563], ["Al", 0.0, 0.5, 0.2563], ["Ga", 0.25, 0.75, 0.2563], ["Al", 0.5, 0.0, 0.2563], ["Ga", 0.75, 0.25, 0.2563], ["Al", 0.5, 0.5, 0.2563], ["Ga", 0.75, 0.75, 0.2563], ["As", 0.1246, 0.375, 0.2136], ["As", 0.3754, 0.125, 0.2136], ["As", 0.1246, 0.875, 0.2136], ["As", 0.3754, 0.625, 0.2136], ["As", 0.6246, 0.375, 0.2136], ["As", 0.8754, 0.125, 0.2136], ["As", 0.6246, 0.875, 0.2136], ["As", 0.8754, 0.625, 0.2136], ["Al", 0.0, 0.25, 0.1708], ["Ga", 0.25, 0.0, 0.1708], ["Al", 0.0, 0.75, 0.1708], ["Ga", 0.25, 0.5, 0.1708], ["Al", 0.5, 0.25, 0.1708], ["Ga", 0.75, 0.0, 0.1708], ["Al", 0.5, 0.75, 0.1708], ["Ga", 0.75, 0.5, 0.1708], ["As", 0.1246, 0.125, 0.1281], ["As", 0.3754, 0.375, 0.1281], ["As", 0.1246, 0.625, 0.1281], ["As", 0.3754, 0.875, 0.1281], ["As", 0.6246, 0.125, 0.1281], ["As", 0.8754, 0.375, 0.1281], ["As", 0.6246, 0.625, 0.1281], ["As", 0.8754, 0.875, 0.1281], ["Al", 0.0033, 0.9958, 0.0839], ["Ga", 0.2451, 0.2539, 0.0865], ["Al", 0.9975, 0.502, 0.0838], ["Ga", 0.2455, 0.7521, 0.0832], ["Al", 0.5001, 0.0005, 0.0861], ["Ga", 0.7562, 0.2459, 0.0836], ["Al", 0.5056, 0.4964, 0.0844], ["Ga", 0.7564, 0.7476, 0.0841], ["As", 0.1216, 0.3719, 0.0391], ["As", 0.3709, 0.1271, 0.0465], ["As", 0.109, 0.8666, 0.0356], ["As", 0.3913, 0.638, 0.0433], ["As", 0.6226, 0.3586, 0.0384], ["As", 0.8973, 0.1314, 0.0399], ["As", 0.6306, 0.8872, 0.0421], ["As", 0.8901, 0.6359, 0.0395], ["Al", 0.0383, 0.2228, 0.988], ["Ga", 0.2361, 0.0155, 0.0055], ["Al", 0.9811, 0.8248, 0.9706], ["Ga", 0.2759, 0.4924, 0.0087], ["Al", 0.4612, 0.2555, 0.9977], ["Ga", 0.7687, 0.0036, 0.0006], ["Al", 0.5406, 0.7395, 0.9991], ["Ga", 0.7442, 0.5119, 0.0078], ["O", 0.8046, 0.4864, 0.9534], ["O", 0.2233, 0.8151, 0.8963], ["Er", 0.3245, 0.7125, 0.9374], ["O", 0.4971, 0.1296, 0.7914], ["Er", 0.7849, 0.6148, 0.5924], ["Er", 0.8105, 0.2817, 0.7573], ["Pr", 0.6558, 0.5015, 0.8437], ["O", 0.2254, 0.9287, 0.7067], ["O", 0.2533, 0.1786, 0.4723], ["O", 0.2584, 0.4137, 0.7938], ["Er", 0.1948, 0.0082, 0.9144], ["Pr", 0.2601, 0.2449, 0.651], ["O", 0.6651, 0.3142, 0.6393], ["Er", 0.3405, 0.8552, 0.8407], ["Pr", 0.1282, 0.3196, 0.7543], ["O", 0.2566, 0.94, 0.7945], ["Er", 0.3171, 0.0635, 0.7497], ["Pr", 0.399, 0.3731, 0.9148], ["O", 0.7108, 0.6506, 0.7895], ["Er", 0.8552, 0.7256, 0.7501], ["O", 0.2123, 0.3609, 0.8878], ["Pr", 0.314, 0.531, 0.6939], ["Pr", 0.0363, 0.5041, 0.9435], ["O", 0.8699, 0.4042, 0.7127], ["Pr", 0.7288, 0.1942, 0.5272], ["Pr", 0.1384, 0.83, 0.6144], ["O", 0.3976, 0.5777, 0.5671], ["O", 0.1685, 0.6332, 0.6514], ["O", 0.1198, 0.0909, 0.6377], ["Er", 0.8376, 0.9749, 0.5995], ["Er", 0.2557, 0.9851, 0.4846], ["O", 0.8219, 0.2117, 0.8841], ["O", 0.717, 0.7948, 0.6025], ["O", 0.6041, 0.3461, 0.8939], ["O", 0.5277, 0.2309, 0.5407], ["O", 0.9398, 0.5466, 0.479], ["O", 0.6389, 0.2334, 0.7254], ["Pr", 0.4764, 0.3332, 0.7683], ["Er", 0.993, 0.5377, 0.6847], ["O", 0.2117, 0.5824, 0.9667], ["O", 0.3253, 0.2512, 0.7248], ["O", 0.1215, 0.6487, 0.4477], ["Er", 0.7256, 0.8316, 0.6713], ["O", 0.9044, 0.4972, 0.6261], ["Er", 0.6538, 0.0409, 0.7512], ["O", 0.0562, 0.0876, 0.8709], ["O", 0.6308, 0.6177, 0.5488], ["O", 0.7033, 0.0207, 0.6491], ["O", 0.6481, 0.9745, 0.8895], ["O", 0.1443, 0.1211, 0.9722], ["O", 0.1244, 0.1181, 0.7521], ["O", 0.9638, 0.697, 0.9392], ["O", 0.6417, 0.6304, 0.9874], ["O", 0.6089, 0.1523, 0.4492], ["O", 0.3828, 0.3535, 0.4407], ["Pr", 0.0922, 0.1278, 0.57], ["Pr", 0.7442, 0.5187, 0.4963], ["Er", 0.6989, 0.8126, 0.5306], ["O", 0.502, 0.7965, 0.8143], ["Pr", 0.4522, 0.6702, 0.5048], ["O", 0.7184, 0.9967, 0.5462], ["Pr", 0.6821, 0.4844, 0.6869], ["O", 0.7473, 0.3934, 0.561], ["Er", 0.8356, 0.327, 0.6124], ["O", 0.4967, 0.7941, 0.9522], ["O", 0.4816, 0.1841, 0.9518], ["O", 0.6249, 0.5568, 0.6253], ["O", 0.0636, 0.5572, 0.8775], ["O", 0.8806, 0.1663, 0.5807], ["O", 0.5115, 0.825, 0.5475], ["Er", 0.4, 0.8612, 0.6846], ["O", 0.9249, 0.8843, 0.6533], ["O", 0.97, 0.2955, 0.9472], ["Pr", 0.8629, 0.0127, 0.9051], ["O", 0.0686, 0.9579, 0.4783], ["O", 0.4332, 0.1515, 0.6271], ["O", 0.986, 0.8772, 0.7555], ["O", 0.5384, 0.501, 0.4745], ["O", 0.4864, 0.0142, 0.7113], ["Er", 0.2428, 0.5278, 0.8458], ["O", 0.3652, 0.4323, 0.6362], ["Pr", 0.9646, 0.0372, 0.7989], ["O", 0.3782, 0.382, 0.9839], ["Pr", 0.6945, 0.8315, 0.837], ["O", 0.8575, 0.1055, 0.7395], ["O", 0.8728, 0.8525, 0.4534], ["O", 0.7431, 0.1097, 0.9587], ["Pr", 0.2092, 0.5195, 0.5927], ["O", 0.6658, 0.7194, 0.473], ["O", 0.3758, 0.003, 0.8844], ["Er", 0.4428, 0.2182, 0.4834], ["O", 0.3029, 0.7969, 0.4731], ["O", 0.0361, 0.9137, 0.9318], ["O", 0.0093, 0.9322, 0.5725], ["O", 0.8296, 0.8728, 0.9685], ["O", 0.9663, 0.2682, 0.8009], ["O", 0.1625, 0.3151, 0.5921], ["Pr", 0.4472, 0.0112, 0.5738], ["O", 0.3597, 0.7123, 0.7294], ["Er", 0.5192, 0.7152, 0.6035], ["Pr", 0.1704, 0.7758, 0.7572], ["Pr", 0.0198, 0.0131, 0.6982], ["O", 0.2659, 0.0251, 0.5471], ["O", 0.2029, 0.7083, 0.8251], ["O", 0.3668, 0.573, 0.8964], ["Pr", 0.6242, 0.1604, 0.8477], ["O", 0.1344, 0.6945, 0.5633], ["O", 0.8536, 0.6993, 0.5393], ["O", 0.717, 0.6709, 0.8817], ["O", 0.3151, 0.9479, 0.9629], ["Er", 0.7535, 0.2909, 0.9366], ["O", 0.7736, 0.3152, 0.4734], ["O", 0.9103, 0.8641, 0.8519], ["Pr", 0.0236, 0.2802, 0.8682], ["O", 0.5116, 0.4998, 0.725], ["O", 0.4465, 0.0225, 0.4771], ["O", 0.678, 0.3283, 0.8047], ["Er", 0.5184, 0.6583, 0.7685], ["O", 0.3644, 0.8566, 0.6196], ["O", 0.8094, 0.6559, 0.6917], ["O", 0.4847, 0.518, 0.8112], ["O", 0.0251, 0.632, 0.7402], ["O", 0.7181, 0.8634, 0.7371], ["O", 0.1428, 0.4094, 0.6912], ["Er", 0.4929, 0.9928, 0.9335], ["Pr", 0.0237, 0.7461, 0.5073], ["Er", 0.7673, 0.6824, 0.941], ["O", 0.5498, 0.7579, 0.6675], ["Er", 0.5833, 0.1536, 0.6668], ["O", 0.7431, 0.0349, 0.8107], ["Pr", 0.5311, 0.4123, 0.5874], ["Er", 0.0512, 0.7511, 0.8761]]}, "definitions": "The barrier for holes is the channel's valence edge less the insulator's, and that for electrons is the insulator's conduction edge less the channel's. By our own rule, the glass's valence edge passes over one filled level for every 20 anions, which in oxides usually puts it 0.2 to 0.7 eV under the highest, and with nitrogen can put it further. Its conduction edge passes over up to as many empty levels that are spread over fewer than ten atoms.", "run_times": ["r²SCAN and HSE06 on the channel's crystal in our DFT code (8 atoms): 41 s on 16 vCPUs (AMD EPYC).", "melt, quench and vibrations of the glass with PET-MAD, 6 runs (95 atoms): 761 to 2,011 s each on 4 vCPUs (AMD EPYC, Intel Xeon).", "r²SCAN relaxation of the glass in our DFT code, 6 runs (95 atoms): 134 to 705 s each on 16 vCPUs (AMD EPYC, Intel Xeon).", "levels of the glass in our DFT code, once with HSE06 and twice with dielectric-dependent PBE0, 6 runs (95 atoms): 256 to 646 s each on 16 vCPUs (AMD EPYC, Intel Xeon).", "melt and quench of the insulator on the channel with PET-MAD, 10 runs (220 atoms): 600 to 1,286 s each on 16 vCPUs (AMD EPYC, Intel Xeon).", "r²SCAN relaxation of the stack in our DFT code, 10 runs (220 atoms): 329 to 765 s each on 16 vCPUs (AMD EPYC, Intel Xeon)."]}